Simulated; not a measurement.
{"formula": "TiAs2O7", "space_group": "C2/c", "property": "point defect", "of": {"defect": "interstitial O"}, "method": {"name": "r²SCAN supercell at one k-point, searched from several starting structures in PBEsol, corrected for its size, and set against HSE06's band edges", "program": "VASP 6.6.1, with our DFT code for the band edges and the permittivity, and pydefect 0.10.1 for the correction", "known_error": "This sort of defect wasn't checked systematically, but donors' levels deeper than 0.1 eV were 0.4 eV from measured ones on average, and anion vacancies' 0.6 eV; formation energies were 0.5 eV off for Schottky and Frenkel pairs, nearly all in halides, and a like calculation of neutral oxygen vacancies was 0.8 eV off."}, "notes": ["Charges from +2 to −2 were calculated, in a supercell of 80 atoms whose images lie 10.3 Å apart. There, at one mean-value k-point, away from Γ, VASP relaxed 16 defect structures with PBEsol, and then, with r²SCAN, the best at each charge that the defect held. A relaxation stops, often at its first step in the second functional, once it is predicted to gain under 4 meV more in the first or 8 meV in the second, and that gain is counted. One that runs out of steps may have up to 50 meV left. The size correction (after Kumagai and Oba) uses a static permittivity of 14 to 21 by axis.", "Each charge's spin was chosen at a k-point that splits degenerate levels, and in PBEsol unless another came close there, so a higher one may be the true one. Only its likeliest places were calculated, so a lower one may have been missed. Only the nearest neighbours are listed, so longer bonds may be left out. In such a compound of Ti, HSE06's gap may be too wide as well as too narrow, and the levels' depths err with it. The edges' error also passes into the formation energies of charged states, and of those with a shallow or localised carrier.", "The remaining notes are on the crystal's structure and ground state.", "In a wide-gap oxide of Ti, V, Nb, Ta, Mo or W, the gap in r²SCAN is typically 0 to 15% below the measured edge of absorption, by our tests."], "caution": "Some of these results are doubtful; see the notes after them.", "structure": {"cell": {"a": 6.903, "b": 7.973, "c": 9.459, "beta": 103.96}, "sites": [["Ti", "4a", 0, 0, 0], ["As", "8f", 0.1945, 0.3664, 0.1988], ["O", "4e", 0, 0.4716, 0.25], ["O", "8f", 0.1059, 0.1817, 0.13], ["O", "8f", 0.1296, 0.1607, 0.6466], ["O", "8f", 0.2408, 0.0086, 0.9228]], "relaxed_in": "r²SCAN", "starting_structure": "a measured one from the Crystallography Open Database"}, "values": {"host_band_gap_eV": 4.58, "stable_charges": [2, 1, 0, -2], "transition_levels": [{"charges": "+2/+1", "above_valence_band_eV": 1.06, "below_conduction_band_eV": 3.52}, {"charges": "+1/0", "above_valence_band_eV": 2.16, "below_conduction_band_eV": 2.42}, {"charges": "0/-2", "above_valence_band_eV": 2.57, "below_conduction_band_eV": 2.01}], "formation_energy_with_fermi_level_at_valence_band_top_eV": {"+2": 0.27, "+1": 1.34, "0": 3.49, "-1": 6.36, "-2": 8.63}, "formation_energy_with_fermi_level_in_mid_gap_eV": 3.49, "growth_for_these_energies": {"favours_the_defect": "most", "chemical_potentials_from_elements_at_0_K_eV": {"O": -1.1}, "in_equilibrium_with": ["O₂ gas at 1000 K and 1 bar"]}, "opposite_growth": {"chemical_potentials_from_elements_at_0_K_eV": {"O": -1.3}, "in_equilibrium_with": ["solid TiO₂ from the Materials Project", "solid As₂O₃ from the Materials Project"], "adds_to_formation_energy_eV": 0.2}, "unpaired_electrons": {"+2": 0, "+1": 1, "0": 0, "-2": 0}, "capture_of_a_carrier": {"charge_before": -1, "captures": "electron", "zero_phonon_line_eV": 2.3, "relaxation_energy_eV": 1.56, "mean_phonon_energy_meV": 66, "huang_rhys_factor": 23.7, "classical_barrier_to_nonradiative_capture_eV": 0.09, "emission_peak_if_radiative_eV": null, "emission_width_at_300_K_eV": null}}, "ground_state": {"method": "r²SCAN", "program": "our DFT code", "energy_above_hull_meV_per_atom": 0, "magnetic_order": "none"}, "notes_on_the_results": {"notes": ["Aligned by the mean electrostatic potential, HSE06's valence-band top lies 0.79 eV below r²SCAN's, and its conduction-band bottom 0.54 eV above r²SCAN's, whose gap is 3.26 eV with the supercell's settings. Unless it is said below, a deep level stays put while those edges move, so its depth changes by that edge's shift.", "The level (0/−2) takes more than one electron at once (negative U), and there the charge −1 lies 0.29 eV higher.", "At a charge of −2, it has 2 As at 1.87 to 1.95 Å, 1 Ti at 2.07 Å and 1 O at 2.23 Å, and one O atom has moved 1.2 Å away from it. At a charge of 0, it has 1 O at 1.47 Å. At a charge of +1, with one unpaired electron and 70% of the atoms' spin on one O, it has 1 O at 1.34 Å. At a charge of +2, it has 2 O at 1.45 Å.", "From its element at 0 K, whatever else that would form, it costs 1.10 eV less.", "At a charge of −1 the defect can capture an electron from the conduction-band bottom, which frees 2.30 eV. The atoms then move, by 3.2 amu^½ Å in mass-weighted distance, and give 1.56 eV to phonons, so the emission peaks at 0.74 eV. Of that relaxation, 0.39 eV is the correction for the cell's size, mostly for the ions' polarisation beyond it. The motion and its forces are only those within the cell. By the forces that set off that motion, the phonons' mean energy is 66 meV, and so the Huang–Rhys factor is 24. That makes the band 0.76 eV wide at half its height in the cold, and 0.82 eV at 300 K. The two states' parabolas cross 0.09 eV up, which is the classical barrier to capture without light. Any error in HSE06's gap passes into these energies. This capture is at the level (−1/−2), 2.28 eV above the valence-band top and 2.30 eV below the conduction-band bottom. That isn't among the levels above, since the state at a charge of −1 misses being stable by 0.29 eV where it comes nearest. In that state, with one unpaired electron and 80% of the atoms' spin on two O, it has 2 As at 1.91 to 2.13 Å, 1 O at 2.01 Å and 1 Ti at 2.05 Å, and one O atom has moved 1.1 Å away from it. Stiff modes rule the phonons' mean energy, so the Huang–Rhys factor is a lower bound. By these energies so much of what the capture frees goes to phonons that it would hardly give light, so its peak and width are only for information. The electron is taken from its band's edge, though by this method it first traps itself in this crystal, by 0.45 eV, which would lower the zero-phonon line by as much. In our tests in GaN, this method's emission peaks were 0.15 to 0.9 eV too low.", "O₂ is taken as no richer than at 1000 K and 1 bar, and all else is at 0 K. With the Fermi level less than 0.26 eV below the conduction-band bottom its energy is below zero, so it would form until it had pushed the Fermi level back.", "Another form of this crystal is 5 meV per atom lower, so this one may be unstable to a distortion that this supercell can't hold."]}, "run_times": {"this_property": ["Our DFT code, r²SCAN single point (20 atoms, 45 k-points): 10 s on 4 vCPUs (AMD EPYC).", "Our DFT code, HSE06 single point with band energies (20 atoms, 30 k-points, bands at 3 k-points): 74 s on 16 vCPUs (AMD EPYC).", "Our DFT code, r²SCAN single point with band energies (20 atoms, 75 k-points, bands at 4 k-points): 29 s on 4 vCPUs (AMD EPYC).", "Our DFT code, r²SCAN DFPT Γ-point phonons, permittivity and Born charges with their ground state (20 atoms, 45 k-points, further k-points of its own for the field's response): 58 s on 16 vCPUs (AMD EPYC).", "pydefect, finite-size charge corrections, 17 runs: 2 to 3 s each on 4 vCPUs (AMD EPYC), summing to 45 s.", "Its runs, timed or not, include those on the perfect crystal, and any on an element, but not those behind its hull of competing phases."]}}